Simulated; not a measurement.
{"formula": "LiInTe2", "space_group": "I-42d", "property": "electric field gradients and quadrupole couplings", "method": {"name": "r²SCAN+rVV10", "program": "dft", "known_error": "In our tests on 74 crystals, 83 quadrupole couplings of various elements lay typically 10% from the measured ones, and within 25% four times in five, though small ones can be far off."}, "notes": ["The gradients are for atoms at rest. Vzz is the tensor's principal value of largest size. A coupling is the size of eQVzz/h, for the isotope's tabulated quadrupole moment Q (Stone, IAEA, INDC(NDS)-0833, 2021).", "Spin–orbit coupling is left out, which can move the gradients at and beside In and Te. In our tests it moved some heavy elements' by next to nothing, and Bi's in Bi₂Se₃ by over half.", "The remaining notes are on the crystal's structure and ground state.", "The gap in r²SCAN+rVV10 is typically 20 to 30% too narrow, by our tests.", "With spin–orbit coupling a gap in r²SCAN+rVV10 is usually too narrow, so it needn't be nearer the real one than the gap without."], "values": {"sites": {"Li": {"Vzz_1e21_V_per_m2": 0.022, "asymmetry": 0.0, "isotope": "7Li", "quadrupole_coupling_size_MHz": 0.022, "highest_NQR_line_MHz": 0.011}, "In": {"Vzz_1e21_V_per_m2": 0.37, "asymmetry": 0.0, "Vzz_axis": "along c", "isotope": "115In", "quadrupole_coupling_size_MHz": 6.93, "highest_NQR_line_MHz": 1.15}, "Te": {"Vzz_1e21_V_per_m2": -36.9, "asymmetry": 0.66}}}, "structure": {"cell": {"a": 6.441, "c": 12.598}, "sites": [["Li", "4a", 0, 0, 0], ["In", "4b", 0, 0, 0.5], ["Te", "8d", 0.2422, 0.25, 0.125]], "relaxed_in": "r²SCAN+rVV10", "starting_structure": "a calculated one from the Materials Project"}, "ground_state": {"method": "r²SCAN+rVV10", "program": "dft", "energy_above_hull_meV_per_atom": 0, "magnetic_order": "none"}, "notes_on_the_results": {"notes": ["By Löwdin's projections, In's p orbital along the axis of Vzz holds 0.57 electrons, and the two across it 0.58 each on average. These counts move charge from anions to cations, so they compare only between sites with like neighbours, and to about 0.03 electron. In our tests an imbalance of under 0.2 electron followed the gradient poorly."]}, "run_times": {"this_property": ["r²SCAN+rVV10 single point with electric field gradients (8 atoms, 147 k-points): 22 s on 4 vCPUs (AMD EPYC).", "r²SCAN+rVV10 single point (8 atoms, 147 k-points): 28 s on 4 vCPUs (AMD EPYC).", "Together these used 3.3 vCPU-minutes."]}}